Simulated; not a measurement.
{"formula": "V2MoRu3", "space_group": "P4/mmm", "property": "magnetic moments under pressure", "method": {"name": "r²SCAN, from cells of slightly less and more volume with the shape and atoms relaxed, at 0 K", "program": "dft", "known_error": "In our tests of r²SCAN on three strongly magnetic metals, the net moment's fall with pressure was within 12% of the measured one in two of them, but three times too small in YFe₂, and in 29 crystals whose d ln m/d ln V was 1 or more, another meta-GGA found no magnetic order in half, and typically differed by a factor of two in the rest."}, "caution": "The crystal's structure or ground state is in some doubt; see the notes after the results.", "structure": {"cell": {"a": 2.903, "c": 9.844}, "sites": [["V", "2g", 0, 0, 0.3397], ["Mo", "1a", 0, 0, 0], ["Ru", "1d", 0.5, 0.5, 0.5], ["Ru", "2h", 0.5, 0.5, 0.1946]], "relaxed_in": "r²SCAN", "starting_structure": "a calculated one from the Alexandria database"}, "values": {"log_moment_slope_with_log_volume": 10.3, "hydrostatic_bulk_modulus_GPa": 269}, "ground_state": {"method": "r²SCAN", "program": "dft", "energy_above_hull_meV_per_atom": 77, "magnetic_order": "ferromagnetic", "kind_of_order_is_decided_in_this_method": false}, "notes_on_the_results": {"notes": ["With 2% less and more volume (steps of 0.02 in ln V), and the shape and atoms relaxed, in the same magnetic order, the pressure changes by +5.62 and −5.15 GPa, which is a bulk modulus of 269 GPa. Each 1% of volume changes a by 0.35% and c by 0.30%.", "The integral of the spin density's size, which is 0.15 μB per atom, changes by −23.05% when squeezed and by +17.99% when stretched, so d ln m/d ln V is 10.26. The net moment changes by −0.113 and +0.066 μB per formula unit.", "The remaining notes are on the crystal's structure and ground state.", "The magnetic order is undecided, since the lowest states are too close to rank with confidence. DFT often gives a metal weak moments that the real one lacks, so this one's may not be real."]}, "run_times": {"this_property": ["r²SCAN relaxation in a fixed cell, 5 runs (6 atoms, 1,152 k-points, spin-polarised): from 12 s (4 steps) to 25 s (3 steps) on 16 vCPUs, summing to 88 s."]}}